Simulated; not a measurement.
{"fragment": "SiHCH3", "formula": "SiCH4", "face": "Ni(111)", "about": "Part of a network of reactions for the thermal atomic layer deposition of Ni on itself. The slab was cut from the crystal at rev-vdW-DF2's lattice (a = 3.497 Å), and is 6.1 Å thick, with its lowest 50% of atoms held. It's a magnet in rev-vdW-DF2, with up to 0.7 μB on an atom, and the learned potentials that proposed its structures take no spin. In rev-vdW-DF2's tests of this slab with Cl, CO and an adatom, a finer k-mesh than the energies' moved an energy of adsorption by up to 0.01 eV (0.8%), a wider cell (where the site was the same) by 0.007 eV (0.4%), and more held layers by 0.01 eV (0.6%), where the percentages are of those energies' mean size. r²SCAN+rVV10 makes the clean slab a stronger magnet than rev-vdW-DF2 does (0.81 μB an atom against 0.65), and can stand apart on it: counted from CH₄ and H₂, it puts a C atom 0.48 eV higher, against at most 0.13 on the pure metals without spin.", "method": "Plane-wave PAW DFT. rev-vdW-DF2 made the structures and vibrations, from starts that learned potentials proposed, and r²SCAN+rVV10, optB88-vdW and RPBE are single points on those structures. optB88-vdW is close kin to rev-vdW-DF2, so their agreement shows little, and RPBE has no dispersion, so it binds large fragments too weakly. A star marks what is adsorbed. Each fragment is alone in its cell on a clean face, where a film that grows is crowded and rough. Energies are electronic, with no zero-point energy unless they say so. The slab is Ni64, with its lowest 32 atoms held, in a cell of 0.85 nm² by 22.5 Å, with a dipole correction. Its k-mesh is 2×2 shifted for structures and 3×3 shifted for energies, which are extrapolated from a Gaussian smearing of 0.2 eV. Each energy had a search for lower electronic states. rev-vdW-DF2's also tested for a magnet, and the other methods have spin only where it found one. Free molecules and solids were relaxed in rev-vdW-DF2 too, in cells and meshes of their own, and each method has one cutoff for them and the slab. Atoms count as bonded within 1.22 times the sum of their covalent radii plus 0.1 Å, and hollows of different stacking aren't told apart. Wavenumbers are with the slab held still, so by the reduced mass the stretch of a bond to one of its atoms is too low, by up to about half where that atom is much the lighter.", "search": "The learned potential PET-MAD relaxed 40 starts, which were made by docking it at random sites. It then tried 16 changes to the lowest. Another learned potential relaxed 96 more starts. DFT relaxed 2 of the proposed structures.", "known_errors": ["Against 9 binding energies of H, O and small molecules on Ru, Rh and Ir, derived from measurements, the mean absolute error was 0.33 eV (29% of the mean size) in rev-vdW-DF2, 0.49 (43%) in r²SCAN+rVV10, 0.33 (29%) in optB88-vdW and 0.29 (25%) in RPBE. In rev-vdW-DF2, all of them were too strong. RPBE's error is mostly that of NH₃ and two alkanes, which it binds too weakly or not at all. In rev-vdW-DF2, 7 differences between them of over 0.2 eV (0.61 on average) were 25% off, and 100% had the right sign. So rev-vdW-DF2 missed our pass mark (0.2 eV and 25%, with differences under 50% off and 85% right in sign). Trends between faces are barely tested. No measured case had a halogen, a precursor or a large ligand, or was on Mo or a compound.", "A random 75 early fragments were searched again, about three times as hard and from another seed. In rev-vdW-DF2 that found a state over 0.1 eV lower (3% of a mean formation energy) in 6 of them, by at most 0.8 eV. The larger ones among them had had about 50 to 65 starts on PET-MAD, where later ones have 112."], "first_starts_that_became_something_else_on_PET-MAD": {"SiCH3* + H*": 35}, "formation_energy_eV": {"reaction": "CH4(g) + SiH4(g) → SiHCH3* + 2 H2(g)", "rev-vdW-DF2": -1.37, "r²SCAN+rVV10": -1.39, "optB88-vdW": -1.24, "RPBE": -0.63, "range": "0.76 eV, 66% of their mean size (0.15 eV without RPBE)", "signs": "agree"}, "in_rev-vdW-DF2": {"bonded": "Si to 3 Ni; H to 1 Ni", "bonds_to_the_slab_Å": {"Si5–Ni(s)": [2.2, 2.2, 2.21], "H6–Ni(s)": [1.54]}, "own_bonds_Å": {"C1–H2": 1.1, "C1–H3": 1.1, "C1–H4": 1.1, "C1–Si5": 1.87, "Si5–H6": 1.81}, "bader_charge_e": 0.5, "bader_charges_e": {"C1": -0.73, "H2": 0.04, "H3": 0.04, "H4": 0.04, "Si5": 1.46, "H6": -0.34}, "work_function_eV": {"clean": 5.33, "with_it": 4.54}, "d_band_centre_of_the_bonded_atoms_when_clean_eV": -1.46, "moment_of_the_cell_μB": {"clean": 41.45, "with_it": 40.02}, "largest_move_of_a_slab_atom_Å": 0.12, "wavenumbers_cm-1": "91 92 109 200 221 288 316 638 719 723 776 1217 1389 1394 1682 2945 3026 3036", "structure_Å": "C1 0.00 0.00 3.53; H2 0.06 1.01 3.95; H3 -0.87 -0.51 3.95; H4 0.91 -0.56 3.79; Si5 -0.16 0.09 1.66; H6 -1.72 1.00 1.62; Ni(s) -0.19 -1.36 0.02; Ni(s) -1.50 0.87 0.09; Ni(s) 1.08 0.85 0.02"}, "run_times": ["a search for a fragment's poses with the learned potential PET-MAD (70 atoms): 240 s on 16 vCPUs (AMD EPYC).", "relaxations with a learned potential, and not DFT (70 atoms): 11 s on one shared H100.", "rev-vdW-DF2 relaxation of a slab, 3 runs (64 to 70 atoms): 78 to 316 s each on 16 vCPUs (AMD EPYC, Intel Xeon).", "rev-vdW-DF2 single point on a slab, with a search for lower electronic states, 3 runs (64 to 70 atoms): 145 to 365 s each on 16 vCPUs (AMD EPYC, Intel Xeon).", "r²SCAN+rVV10 single point on a slab, with a search for lower electronic states, 2 runs (64 to 70 atoms): 550 to 1,739 s each on 16 vCPUs (Intel Xeon).", "optB88-vdW single point on a slab, with a search for lower electronic states, 2 runs (64 to 70 atoms): 158 to 197 s each on 16 vCPUs (AMD EPYC, Intel Xeon).", "RPBE single point on a slab, with a search for lower electronic states, 2 runs (64 to 70 atoms): 316 to 596 s each on 16 vCPUs (Intel Xeon).", "rev-vdW-DF2 force constants of an adsorbate by finite differences in the DFT code (70 atoms): 887 s on 16 vCPUs (AMD EPYC)."]}